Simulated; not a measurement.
{"formula": "LaMg4Rh2", "space_group": "P4_2/mnm", "property": "electric field gradients and quadrupole couplings", "method": {"name": "r²SCAN", "program": "dft", "known_error": "In our tests on 74 crystals, 83 quadrupole couplings of various elements lay typically 10% from the measured ones, and within 25% four times in five, though small ones can be far off."}, "notes": ["The gradients are for atoms at rest. Vzz is the tensor's principal value of largest size. A coupling is the size of eQVzz/h, for the isotope's tabulated quadrupole moment Q (Stone, IAEA, INDC(NDS)-0833, 2021)."], "caution": "Some of these results are doubtful; see the notes after them.", "structure": {"cell": {"a": 8.523, "c": 3.95}, "sites": [["La", "2a", 0, 0, 0], ["Mg", "8i", 0.1609, 0.6026, 0], ["Rh", "4f", 0.32, 0.32, 0]], "relaxed_in": "r²SCAN", "starting_structure": "a calculated one from the Alexandria database"}, "values": {"sites": {"La": {"Vzz_1e21_V_per_m2": 3.46, "asymmetry": 0.1, "Vzz_axis": "along c", "isotope": "139La", "quadrupole_coupling_size_MHz": 17.2, "highest_NQR_line_MHz": 3.68}, "Mg": {"Vzz_1e21_V_per_m2": 1.78, "asymmetry": 0.84, "isotope": "25Mg", "quadrupole_coupling_size_MHz": 8.57, "highest_NQR_line_MHz": 2.32}, "Rh": {"Vzz_1e21_V_per_m2": -9.04, "asymmetry": 0.19}}}, "ground_state": {"method": "r²SCAN", "program": "dft", "energy_above_hull_meV_per_atom": 16, "magnetic_order": "none"}, "notes_on_the_results": {"notes": ["At Mg and Rh, a coarser mesh of k-points may change the gradient by up to a quarter, or by 0.04 × 10²¹ V/m² where it is small.", "Where the asymmetry is near 1, Vzz's sign and axis say little."]}, "run_times": {"this_property": ["r²SCAN single point with electric field gradients (14 atoms, 648 k-points): 14 s on 16 vCPUs (AMD EPYC).", "r²SCAN single point with electric field gradients (14 atoms, 288 k-points): 23 s on 4 vCPUs (AMD EPYC).", "Together these used 5.3 vCPU-minutes."]}}